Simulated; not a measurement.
{"step": "Al(EtCp)* → Al* + (EtCp)*", "abbreviations": {"EtCp": "ethylcyclopentadienyl, C7H9"}, "face": "IrAl(110)", "about": "Part of a network of reactions for the thermal atomic layer deposition of IrAl on itself. The slab was cut from the crystal at rev-vdW-DF2's lattice (a = 3.006 Å), and is 6.5 Å thick, with its lowest 50% of atoms held and Al and Ir outermost. In rev-vdW-DF2 it had the lowest surface energy, by only 1 to 3%, of 8 endings of 5 low-index faces that aren't polar, each in its smallest cell, at chemical potentials midway between those of the film's equilibria with its two neighbouring solids. In rev-vdW-DF2's tests of this slab with Cl, CO and an adatom, a finer k-mesh than the energies' moved an energy of adsorption by up to 0.04 eV (2.2%), a wider cell (where the site was the same) by 0.02 eV (1.0%), and more held layers by 0.08 eV (4.1%), where the percentages are of those energies' mean size.", "method": "Plane-wave PAW DFT in our DFT code. rev-vdW-DF2 made the structures and vibrations, from starts that learned potentials proposed, and r²SCAN+rVV10, optB88-vdW and RPBE are single points on those structures. optB88-vdW is close kin to rev-vdW-DF2, so their agreement shows little, and RPBE has no dispersion, so it binds large fragments too weakly. A star marks what is adsorbed. Each fragment is alone in its cell on a clean face, where a film that grows is crowded and rough. Energies are electronic, with no zero-point energy unless they say so. The slab is Al32Ir32, with its lowest 32 atoms held, in a cell of 1.02 nm² by 25 Å, with a dipole correction. Its k-mesh is 2×2 shifted for structures and 3×3 for energies, which are extrapolated from a Gaussian smearing of 0.2 eV. Each energy had a search for lower electronic states. rev-vdW-DF2's also tested for a magnet, and the other methods have spin only where it found one. Wavenumbers are with the slab held still, so by the reduced mass the stretch of a bond to one of its atoms is too low, by up to about half where that atom is much the lighter. Reactants and products are each at their lowest found, and apart, from runs that aren't among those timed here. Free molecules and solids were relaxed in rev-vdW-DF2 too, in cells and meshes of their own, and each method has one cutoff for them and the slab. Atoms count as bonded within 1.22 times the sum of their covalent radii plus 0.1 Å, and hollows of different stacking aren't told apart.", "search": "The learned potential PET-MAD began 32 scans, and refined the lowest, which it also tried at 24 other places. Another learned potential climbed from 32 copies of the lowest tops. DFT tried 3 of the lowest paths, and a lower one may exist. Moves between sites and conformers are taken to be faster than the step. One calculator jumped between all these structures, which is the likely cause of any warning on its trajectory's energy.", "known_errors": ["Against 15 barriers of small molecules on Ru, Rh, Ir and NiAl, derived from measurements (three are those of functionals that match molecular beams, one of them RPBE), the mean absolute error was 0.41 eV (46% of the mean size) in rev-vdW-DF2, 0.50 (55%) in r²SCAN+rVV10, 0.35 (39%) in optB88-vdW and 0.16 (18%) in RPBE. On average rev-vdW-DF2 put the 7 from the gas 0.56 eV (77%) too low, the 5 splittings on the surface 0.29 eV (31%) too low and the 3 recombinations 0.28 eV (22%) too high. In rev-vdW-DF2, 29 differences between them of over 0.2 eV (0.87 on average) were 58% off, and 86% had the right sign. So rev-vdW-DF2 missed our pass mark (0.2 eV and 25%, with differences under 50% off and 85% right in sign). RPBE met it. Trends between faces are barely tested. No measured case had a halogen, a precursor or a large ligand, or was on Mo or a silicide.", "In all 26 whole reactions that were checked against tabulated enthalpies (of metal halides, carbonyls and RuO₄), all four methods put the way from the gaseous precursor to the film too far uphill, by a mean 1.6 to 1.9 eV a molecule (47% to 57% of the mean size). Their spread doesn't show this error, and how it's shared among the steps is unknown.", "A random 162 steps were searched again on PET-MAD alone, about three times as hard and from another seed. In rev-vdW-DF2 its top was over 0.1 eV lower (about 14% of a typical barrier) in 24, and that much higher in 11. Only 10 of the lower ones were converged saddles that lead to the products, and those were at most 0.5 eV lower.", "As a test of the program alone, VASP made r²SCAN+rVV10 single points on the same structures for 1099 steps of smaller fragments without spin. Its barriers differed from our DFT code's by a mean 0.004 eV (0.6% of their mean size), and by at most 0.03."], "outcome": "The top is a saddle that was converged on DFT's forces, with a negative curvature along its mode. DFT relaxations from its two sides gave the structures before and after it. Those could stop at 0.05 eV/Å, so either may be a shelf and no true minimum.", "top_above_the_reactants_eV": {"rev-vdW-DF2": 1.18, "r²SCAN+rVV10": 1.34, "optB88-vdW": 1.25, "RPBE": 1.77, "range": "0.59 eV, 43% of their mean size (0.16 eV without RPBE)"}, "top_above_the_free_molecule_eV": {"rev-vdW-DF2": -2.37, "r²SCAN+rVV10": -2.81, "optB88-vdW": -2.27, "RPBE": -0.85, "range": "1.96 eV, 94% of their mean size (0.54 eV without RPBE)", "signs": "agree"}, "reaction_energy_eV": {"rev-vdW-DF2": 0.46, "r²SCAN+rVV10": 0.56, "optB88-vdW": 0.61, "RPBE": 1.16, "range": "0.70 eV, 100% of their mean size (0.15 eV without RPBE)", "signs": "agree"}, "rates": {"about": "By transition-state theory, at kT/h over the highest in free energy of the top and the two sides, with no tunnelling, diffusion or count of equivalent paths. Where two fragments meet, a constant is per site, and is to be multiplied by both coverages. The adsorbate's atoms vibrate harmonically on a rigid slab, with imaginary modes and those under 50 cm⁻¹ raised to that, which understates the entropy of what is loosely bound.", "°C": [200, 300, 400], "forward": {"rev-vdW-DF2_zero_point_change_to_the_top_eV": -0.09, "rev-vdW-DF2_prefactor_over_the_top_at_300_°C_per_s": "9.4e+11", "log10_rate_constant_per_s": {"rev-vdW-DF2": [0.2, 2.3, 3.8], "r²SCAN+rVV10": [-1.4, 1.0, 2.6], "optB88-vdW": [-0.4, 1.7, 3.3], "RPBE": [-6.0, -2.8, -0.6], "range": [6.2, 5.1, 4.4], "range_without_RPBE": [1.6, 1.3, 1.2]}}, "backward": {"rev-vdW-DF2_zero_point_change_to_the_top_eV": -0.03, "rev-vdW-DF2_prefactor_over_the_top_at_300_°C_per_s": "6.8e+12", "log10_rate_constant_per_s": {"rev-vdW-DF2": [5.5, 6.8, 7.7], "r²SCAN+rVV10": [4.9, 6.3, 7.3], "optB88-vdW": [6.4, 7.5, 8.4], "RPBE": [6.7, 7.8, 8.6], "range": [1.8, 1.5, 1.3], "range_without_RPBE": [1.5, 1.2, 1.1]}}, "from_the_gas": {"about": "Of an ideal gas that is trapped at every collision, and then either leaves or takes this step, on 15 sites a nm².", "collisions_per_site_and_s_at_10_Pa": [7400.0, 6700.0, 6200.0], "log10_chance_per_collision": {"rev-vdW-DF2": [0.0, 0.0, 0.0], "r²SCAN+rVV10": [0.0, 0.0, 0.0], "optB88-vdW": [0.0, 0.0, 0.0], "RPBE": [0.0, 0.0, -0.1], "range": [0.0, 0.0, 0.1], "range_without_RPBE": [0.0, 0.0, 0.0]}}}, "in_rev-vdW-DF2": {"apart": {"Al(EtCp)*": "Al to 2 Al and 2 Ir", "Al*": "Al to 2 Al and 2 Ir", "(EtCp)*": "C to 1 Ir (×3)"}, "along_the_path": {"before": {"eV_against_the_top_on_the_structures_mesh": -1.18, "parting_Al1–C10_Å": 2.25, "bonded": "Al to 2 Al and 2 Ir"}, "top": {"eV_against_the_top_on_the_structures_mesh": 0.0, "parting_Al1–C10_Å": 3.15, "bonded": "Al to 2 Al and 2 Ir; C to 1 Ir"}, "after": {"eV_against_the_top_on_the_structures_mesh": -0.31, "parting_Al1–C10_Å": 3.9, "bonded": "Al to 2 Al and 2 Ir; C to 1 Ir (×3)"}}, "at_the_top": {"bonds_to_the_slab_Å": {"Al1–Ir(s)": [2.4, 2.42], "Al1–Al(s)": [2.86, 2.89], "C16–Ir(s)": [2.26]}, "own_bonds_Å": {"C2–C6": 1.52, "C6–C9": 1.49, "C9–C10": 1.39, "C10–C12": 1.43, "C12–C14": 1.4, "C9–C16": 1.46, "C14–C16": 1.48}, "bader_charge_e": 0.82, "bader_charges_e": {"Al1": 1.18, "C2": 0.03, "C6": 0.04, "C9": -0.04, "C10": -0.09, "C12": -0.11, "C14": -0.21, "C16": -0.11}, "work_function_eV": {"clean": 5.22, "with_it": 4.2}, "d_band_centre_of_the_bonded_atoms_when_clean_eV": -1.69, "largest_move_of_a_slab_atom_Å": 0.18, "wavenumbers_cm-1": "13 58 71 103 122 141 150 216 220 229 261 311 318 423 565 600 609 725 746 769 798 823 840 892 955 979 1023 1038 1044 1056 1147 1204 1241 1270 1315 1339 1362 1378 1395 1439 1444 1478 2779 2836 2897 2915 2981 3003 3014 3081 3122", "structure_Å": "Al1 0.00 0.00 1.70; C2 2.96 -0.65 4.06; H3 3.86 -0.06 4.31; H4 2.28 0.02 3.51; H5 2.47 -0.93 5.01; C6 3.33 -1.87 3.23; H7 4.07 -2.49 3.77; H8 3.86 -1.54 2.31; C9 2.19 -2.75 2.83; C10 0.85 -2.65 3.19; H11 0.42 -1.86 3.81; C12 0.13 -3.79 2.73; H13 -0.93 -3.99 2.89; C14 1.04 -4.65 2.10; H15 0.91 -5.76 2.02; C16 2.36 -3.99 2.07; H17 3.24 -4.60 2.33; Al(s) -1.83 1.31 -0.11; Al(s) 1.82 -1.22 -0.15; Ir(s) 0.88 1.28 -0.15; Ir(s) -0.88 -1.19 -0.19; Ir(s) 2.61 -3.66 -0.15"}}, "notes": ["No barrier was sought between the gas and its adsorbed state."], "doubts": ["Some of these results are doubtful; see the notes after them."], "notes_on_the_results": {"doubts": ["On a rigid slab the saddle has no imaginary mode, so its lowest one is left out of the rates."]}, "run_times": ["a search for a fragment's poses with the learned potential PET-MAD (81 atoms): 400 s on 16 vCPUs (Intel Xeon).", "a search for a step's saddles with the learned potential PET-MAD (81 atoms): 2,224 s on 16 vCPUs (Intel Xeon).", "rev-vdW-DF2 search for a saddle and its ends in our DFT code, with the learned potential PET-MAD choosing the steps, 2 runs (81 atoms): 412 to 889 s each on 16 vCPUs (AMD EPYC).", "rev-vdW-DF2 relaxation of a slab in our DFT code (64 atoms): 18 s on 16 vCPUs (AMD EPYC).", "rev-vdW-DF2 single point on a slab in our DFT code, with a search for lower electronic states, 3 runs (64 to 81 atoms): 13 to 229 s each on 16 vCPUs (AMD EPYC).", "r²SCAN+rVV10 single point on a slab in our DFT code, with a search for lower electronic states, 2 runs (64 to 81 atoms): 79 to 98 s each on 16 vCPUs (AMD EPYC).", "optB88-vdW single point on a slab in our DFT code, with a search for lower electronic states, 2 runs (64 to 81 atoms): 30 to 82 s each on 16 vCPUs (AMD EPYC, Intel Xeon).", "RPBE single point on a slab in our DFT code, with a search for lower electronic states, 2 runs (64 to 81 atoms): 19 to 45 s each on 16 vCPUs (AMD EPYC).", "searches for saddles and their ends with a learned potential, and not DFT (81 atoms): 27 s on one shared H100.", "rev-vdW-DF2 force constants of an adsorbate by finite differences in our DFT code, 3 runs (81 atoms): 392 to 1,524 s each on 16 vCPUs (AMD EPYC, Intel Xeon)."]}